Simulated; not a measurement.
{"material": "Ti₅Sn₃ on 4H-SiC(0001)", "family": "contacts to silicon carbide", "design": {"semiconductor": "4H-SiC", "face": "(0001)", "contact": "Ti5Sn3"}, "name": "Ti₅Sn₃ on 4H-SiC(0001)", "semiconductor": "4H-SiC", "semiconductor_face": "(0001)", "contact": "Ti5Sn3", "contact_structure": "relaxed from COD 1541129", "contact_space_group": "P6_3/mcm", "spin": "none, so any magnetic order is left out", "terminating_element": null, "segregated_element": null, "method": "Periodic cells of alternating semiconductor and contact, each with two interfaces and its own orientation of the contact, which takes the strain. The learned potential PET-MAD chose each cell's endings and arrangement. Our DFT code then relaxed all but the semiconductor's middle in r²SCAN (PAW, 480 eV). A barrier joins r²SCAN's Fermi level to the bulk's HSE06 band edges through the electrostatic potential in that middle, with spin–orbit coupling in the valence edge. It is the named face's, and the interface energy is the mean of that face's and the opposite one's. The interface energy is against the bulk semiconductor and the strained contact, whose strain energy is the learned potential's, at the chemical potentials given, which are in the middle of any range that is left free, and against the pure element for any added atoms. That with no reservoir has each cell at the potentials that favour it least, of those that the two crystals allow. A relaxation has settled once its forces are under 0.12 eV/Å and the next step promises under 0.03 eV, or once they are under 0.35 eV/Å and two steps have gained under 0.03 eV.", "check_against_measurements": {"summary": "This method failed its comparison with measurements on such contacts. Against 8 published barriers of cleanly laid or reacted contacts on bare 6H-SiC, it was 0.39 eV off (root mean square), and 0.18 eV too high on average. Seven more, on oxygen-covered 3C-SiC, were 0.71 eV too low. Over all 15, the difference between two contacts was 0.51 eV off, which is worse than the 0.41 eV of predicting none, and had the right sign in only 12 of 23 pairs that differ by 0.2 eV or more. Most compounds, and interface energies, are unchecked. The calculated gaps are 0.11 to 0.14 eV under the measured ones in Hara's thesis (Kyoto University). So these values are this method's, and aren't known to be a real contact's.", "properties": {}}, "notes": ["with one cell, the barrier is that of the arrangement found, and another search could give a different one", "on this polar face the barrier is rough, as the potential's slope in the semiconductor's middle is followed in a straight line to the face", "every interface is clean and at 0 K; the search lets the outer 3 to 4 Å of each crystal mix, which for a reactive metal can take up most or all of the contact, as that may be only 11 Å thick", "the search is short and can miss the lowest arrangement, and the barriers have no image lowering or band bending", "the k-mesh is shifted to leave out the zone's centre, so states at a band's very edge aren't sampled; a negative barrier means that the Fermi level lies in the band, and its size is rough", "VASP supplied the band edges' small steps from the k-mesh to the true extrema, and the spin–orbit shift", "the search could add or remove outer atoms, so the element that meets the contact needn't be the one that usually ends this face"], "electron_barrier_eV": 0.89, "hole_barrier_eV": 2.24, "hse06_band_gap_eV": 3.14, "interface_energy_J_per_m2": 1.6, "interface_energy_with_no_reservoir_J_per_m2": 1.6, "values_are": "means over the cells", "cells_without_a_result": 0, "barrier_standard_error_eV": 0.27, "barrier_standard_error_is": "from the 0.27 eV by which such a contact's cells usually scatter", "chemical_potentials_against_the_elements_eV": {"Si": -0.36, "C": -0.36, "Ti": -0.36, "Sn": -0.59}, "cells": [{"contact_face": "(0001)", "contact_strains_percent": [1.2, 1.2], "area_angstrom2": 57.4, "formula": "C63Si63Sn15Ti25", "electron_barrier_eV": 0.89, "hole_barrier_eV": 2.24, "interface_energy_J_per_m2": 1.6, "rough_electron_barrier_at_the_opposite_face_eV": 1.12, "k_mesh": [4, 4, 1], "largest_force_eV_per_angstrom": 0.066, "relaxation_settled": true, "thickest_mixed_layer_angstrom": 0.0, "contact_atoms": 40, "contact_atoms_over_3.6_angstrom_from_the_semiconductors": 25, "structure_from_the_learned_potential": {"lattice_angstrom": [[-1.538, 7.991, 0.0], [-6.152, -5.327, 0.0], [1.443, 4.447, 36.426]], "species": ["Ti", "Ti", "Sn", "Sn", "Sn", "Sn", "Ti", "Ti", "Ti", "Ti", "Ti", "C", "C", "C", "C", "C", "C", "C", "Si", "Si", "Si", "Si", "Si", "Si", "Si", "C", "C", "C", "C", "C", "C", "C", "Si", "Si", "Si", "Si", "Si", "Si", "Si", "C", "C", "C", "C", "C", "C", "C", "Si", "Si", "Si", "Si", "Si", "Si", "Si", "C", "C", "C", "C", "C", "C", "C", "Si", "Si", "Si", "Si", "Si", "Si", "Si", "C", "C", "C", "C", "C", "C", "C", "Si", "Si", "Si", "Si", "Si", "Si", "Si", "C", "C", "C", "C", "C", "C", "C", "Si", "Si", "Si", "Si", "Si", "Si", "Si", "C", "C", "C", "C", "C", "C", "C", "Si", "Si", "Si", "Si", "Si", "Si", "Si", "C", "C", "C", "C", "C", "C", "C", "Si", "Si", "Si", "Si", "Si", "Si", "Si", "C", "C", "C", "C", "C", "C", "C", "Si", "Si", "Si", "Si", "Si", "Si", "Si", "Ti", "Ti", "Ti", "Ti", "Sn", "Sn", "Ti", "Sn", "Ti", "Sn", "Sn", "Ti", "Ti", "Ti", "Ti", "Sn", "Sn", "Sn", "Ti", "Ti", "Ti", "Ti", "Ti", "Sn", "Sn", "Sn", "Ti", "Ti", "Ti"], "cartesian_positions_angstrom": [[-3.073, 1.784, -14.767], [-1.534, 6.215, -14.701], [-4.598, -2.664, -14.225], [-0.803, 0.664, -13.418], [-5.169, 0.359, -13.416], [-3.249, 4.305, -13.417], [-3.074, 1.781, -12.061], [-5.946, 3.479, -11.98], [-3.117, -1.568, -11.964], [-6.311, -1.923, -11.977], [-1.537, 6.214, -11.788], [-4.616, -2.666, -10.53], [-1.569, 2.626, -10.427], [-4.57, 2.652, -10.426], [-3.092, 0.04, -10.423], [-3.09, 5.453, -10.407], [-6.258, -0.077, -10.407], [-7.573, 2.609, -10.406], [-4.563, 4.461, -9.816], [-4.664, -0.859, -9.815], [-6.155, -3.611, -9.815], [-1.634, 4.401, -9.744], [-1.521, -0.793, -9.742], [-6.076, 1.71, -9.742], [-3.077, 1.771, -9.656], [-4.618, 4.446, -7.908], [-6.143, -3.556, -7.908], [-4.621, -0.897, -7.908], [-1.529, -0.862, -7.858], [-1.568, 4.432, -7.859], [-6.133, 1.75, -7.858], [-3.077, 1.774, -7.815], [-6.157, -1.782, -7.261], [-6.146, 3.547, -7.261], [-3.078, -1.772, -7.261], [-1.538, 6.212, -7.237], [-3.094, 3.559, -7.219], [-4.614, 0.865, -7.218], [-1.522, 0.897, -7.219], [-1.531, 0.892, -5.34], [-3.083, 3.554, -5.34], [-6.152, -1.778, -5.364], [-1.538, 6.214, -5.35], [-3.076, -1.775, -5.364], [-4.612, 0.879, -5.339], [-6.15, 3.551, -5.365], [-6.146, -3.551, -4.721], [-1.538, 4.438, -4.722], [-4.614, -0.895, -4.721], [-6.151, 1.775, -4.722], [-1.538, -0.889, -4.722], [-3.075, 1.775, -4.717], [-4.618, 4.442, -4.721], [-6.152, -3.552, -2.836], [-1.538, 4.44, -2.836], [-4.614, -0.888, -2.836], [-6.152, 1.776, -2.836], [-1.538, -0.888, -2.836], [-3.076, 1.776, -2.836], [-4.614, 4.44, -2.836], [-4.614, -2.664, -2.205], [-6.152, 0.0, -2.205], [-3.076, 0.0, -2.205], [-4.614, 2.664, -2.205], [0.0, 0.0, -2.205], [-1.538, 2.664, -2.205], [-3.076, 5.327, -2.205], [-4.614, -2.664, -0.312], [-6.152, 0.0, -0.312], [-3.076, 0.0, -0.312], [-4.614, 2.664, -0.312], [0.0, 0.0, -0.312], [-1.538, 2.664, -0.312], [-3.076, 5.327, -0.312], [-6.152, -3.552, 0.312], [-1.538, 4.44, 0.312], [-4.614, -0.888, 0.312], [-6.152, 1.776, 0.312], [-1.538, -0.888, 0.312], [-3.076, 1.776, 0.312], [-4.614, 4.44, 0.312], [-6.152, -3.552, 2.199], [-1.538, 4.44, 2.199], [-4.614, -0.888, 2.199], [-6.152, 1.776, 2.199], [-1.538, -0.888, 2.199], [-3.076, 1.776, 2.199], [-4.614, 4.44, 2.199], [-1.538, 0.888, 2.83], [-3.076, 3.552, 2.83], [-6.152, -1.776, 2.83], [-1.538, 6.215, 2.83], [-3.076, -1.776, 2.83], [-4.614, 0.888, 2.83], [-6.152, 3.552, 2.83], [-1.539, 0.89, 4.731], [-3.076, 3.549, 4.729], [-6.148, -1.776, 4.728], [-1.536, 6.216, 4.732], [-3.072, -1.775, 4.728], [-4.612, 0.892, 4.734], [-6.154, 3.552, 4.727], [-6.153, -3.552, 5.348], [-1.536, 4.435, 5.341], [-4.609, -0.886, 5.342], [-6.151, 1.78, 5.35], [-1.536, -0.883, 5.347], [-3.075, 1.777, 5.357], [-4.616, 4.437, 5.341], [-1.537, 4.433, 7.231], [-4.618, 4.434, 7.234], [-4.607, -0.885, 7.235], [-1.536, -0.876, 7.247], [-6.15, 1.785, 7.252], [-6.154, -3.55, 7.252], [-3.075, 1.779, 7.27], [-3.079, 5.327, 7.832], [-6.15, -0.001, 7.845], [-4.613, -2.661, 7.851], [-3.08, -0.001, 7.878], [-7.688, 2.671, 7.88], [-4.614, 2.671, 7.885], [-1.531, 2.666, 7.886], [-3.09, 5.328, 9.704], [-6.152, -0.01, 9.728], [-4.615, -2.662, 9.743], [-3.088, -0.003, 9.801], [-7.683, 2.679, 9.804], [-1.521, 2.657, 9.809], [-4.613, 2.672, 9.815], [-1.557, 4.457, 10.342], [-1.537, -0.905, 10.353], [-6.151, 1.75, 10.373], [-4.632, 4.472, 10.395], [-4.628, -0.917, 10.405], [-3.066, 1.775, 10.413], [-6.107, -3.532, 10.462], [-1.55, 2.763, 12.346], [-2.98, -0.025, 12.365], [-4.616, 2.666, 12.358], [-1.594, 7.889, 12.36], [-3.128, 5.197, 12.723], [-5.892, 0.08, 12.753], [-4.681, -2.7, 12.888], [-6.204, 2.961, 14.712], [-1.353, 1.119, 14.828], [-2.655, -1.36, 14.915], [-6.8, -1.54, 14.928], [-3.48, 3.557, 15.076], [-4.457, 0.71, 15.139], [-4.67, -2.684, 16.257], [-1.602, 6.244, 16.026], [-6.302, -4.615, 17.512], [-5.652, -0.331, 17.584], [-3.756, 4.987, 17.591], [-5.068, 2.462, 17.464], [-2.849, -0.066, 17.562], [-1.765, 3.004, 17.552], [-4.72, -2.664, 18.98], [-1.632, 6.249, 18.952], [-6.169, 2.831, 20.262], [-2.578, -1.336, 20.278], [-6.92, -1.457, 20.272], [-4.7, 0.469, 20.162], [-1.247, 1.12, 20.139], [-3.549, 3.777, 20.17]]}, "structure_relaxed_in_r2scan": {"lattice_angstrom": [[-1.538, 7.991, 0.0], [-6.152, -5.327, 0.0], [1.427, 4.442, 36.44]], "species": ["Ti", "Ti", "Sn", "Sn", "Sn", "Sn", "Ti", "Ti", "Ti", "Ti", "Ti", "C", "C", "C", "C", "C", "C", "C", "Si", "Si", "Si", "Si", "Si", "Si", "Si", "C", "C", "C", "C", "C", "C", "C", "Si", "Si", "Si", "Si", "Si", "Si", "Si", "C", "C", "C", "C", "C", "C", "C", "Si", "Si", "Si", "Si", "Si", "Si", "Si", "C", "C", "C", "C", "C", "C", "C", "Si", "Si", "Si", "Si", "Si", "Si", "Si", "C", "C", "C", "C", "C", "C", "C", "Si", "Si", "Si", "Si", "Si", "Si", "Si", "C", "C", "C", "C", "C", "C", "C", "Si", "Si", "Si", "Si", "Si", "Si", "Si", "C", "C", "C", "C", "C", "C", "C", "Si", "Si", "Si", "Si", "Si", "Si", "Si", "C", "C", "C", "C", "C", "C", "C", "Si", "Si", "Si", "Si", "Si", "Si", "Si", "C", "C", "C", "C", "C", "C", "C", "Si", "Si", "Si", "Si", "Si", "Si", "Si", "Ti", "Ti", "Ti", "Ti", "Sn", "Sn", "Ti", "Sn", "Ti", "Sn", "Sn", "Ti", "Ti", "Ti", "Ti", "Sn", "Sn", "Sn", "Ti", "Ti", "Ti", "Ti", "Ti", "Sn", "Sn", "Sn", "Ti", "Ti", "Ti"], "cartesian_positions_angstrom": [[-3.069, 1.772, -14.793], [-1.542, 6.21, -14.694], [-4.607, -2.669, -14.206], [-0.829, 0.657, -13.401], [-5.166, 0.385, -13.412], [-3.264, 4.277, -13.417], [-3.084, 1.768, -12.052], [-5.941, 3.458, -11.959], [-3.103, -1.509, -11.991], [-6.304, -1.918, -11.966], [-1.55, 6.225, -11.807], [-4.613, -2.663, -10.514], [-1.565, 2.639, -10.411], [-4.574, 2.656, -10.409], [-3.085, 0.039, -10.405], [-3.081, 5.444, -10.378], [-6.249, -0.068, -10.386], [-7.584, 2.615, -10.386], [-4.57, 4.471, -9.822], [-4.657, -0.864, -9.821], [-6.153, -3.599, -9.821], [-1.619, 4.416, -9.739], [-1.518, -0.804, -9.74], [-6.088, 1.714, -9.744], [-3.073, 1.778, -9.663], [-4.618, 4.449, -7.908], [-6.142, -3.554, -7.908], [-4.621, -0.896, -7.907], [-1.527, -0.861, -7.852], [-1.565, 4.434, -7.852], [-6.134, 1.754, -7.855], [-3.076, 1.776, -7.819], [-6.155, -1.78, -7.264], [-6.146, 3.55, -7.265], [-3.078, -1.77, -7.264], [-1.538, 6.215, -7.238], [-3.094, 3.562, -7.224], [-4.614, 0.868, -7.225], [-1.521, 0.898, -7.224], [-1.531, 0.896, -5.338], [-3.086, 3.554, -5.338], [-6.153, -1.778, -5.36], [-1.538, 6.215, -5.345], [-3.077, -1.774, -5.36], [-4.611, 0.879, -5.339], [-6.15, 3.551, -5.36], [-6.146, -3.549, -4.724], [-1.539, 4.439, -4.725], [-4.615, -0.894, -4.724], [-6.151, 1.775, -4.725], [-1.538, -0.887, -4.725], [-3.076, 1.776, -4.719], [-4.618, 4.443, -4.724], [-6.152, -3.552, -2.836], [-1.538, 4.44, -2.836], [-4.614, -0.888, -2.836], [-6.152, 1.776, -2.836], [-1.538, -0.888, -2.836], [-3.076, 1.776, -2.836], [-4.614, 4.44, -2.836], [-4.614, -2.664, -2.205], [-6.152, 0.0, -2.205], [-3.076, 0.0, -2.205], [-4.614, 2.664, -2.205], [0.0, 0.0, -2.205], [-1.538, 2.664, -2.205], [-3.076, 5.327, -2.205], [-4.614, -2.664, -0.312], [-6.152, 0.0, -0.312], [-3.076, 0.0, -0.312], [-4.614, 2.664, -0.312], [0.0, 0.0, -0.312], [-1.538, 2.664, -0.312], [-3.076, 5.327, -0.312], [-6.152, -3.552, 0.312], [-1.538, 4.44, 0.312], [-4.614, -0.888, 0.312], [-6.152, 1.776, 0.312], [-1.538, -0.888, 0.312], [-3.076, 1.776, 0.312], [-4.614, 4.44, 0.312], [-6.152, -3.552, 2.199], [-1.538, 4.44, 2.199], [-4.614, -0.888, 2.199], [-6.152, 1.776, 2.199], [-1.538, -0.888, 2.199], [-3.076, 1.776, 2.199], [-4.614, 4.44, 2.199], [-1.538, 0.888, 2.83], [-3.076, 3.552, 2.83], [-6.152, -1.776, 2.83], [-1.538, 6.215, 2.83], [-3.076, -1.776, 2.83], [-4.614, 0.888, 2.83], [-6.152, 3.552, 2.83], [-1.54, 0.891, 4.728], [-3.076, 3.55, 4.725], [-6.149, -1.776, 4.726], [-1.536, 6.216, 4.73], [-3.071, -1.776, 4.726], [-4.612, 0.892, 4.73], [-6.154, 3.553, 4.725], [-6.154, -3.551, 5.35], [-1.537, 4.435, 5.344], [-4.609, -0.886, 5.342], [-6.15, 1.782, 5.351], [-1.536, -0.882, 5.349], [-3.074, 1.778, 5.358], [-4.614, 4.436, 5.343], [-1.536, 4.433, 7.23], [-4.614, 4.434, 7.23], [-4.608, -0.886, 7.226], [-1.537, -0.877, 7.243], [-6.148, 1.784, 7.247], [-6.153, -3.553, 7.247], [-3.072, 1.779, 7.266], [-3.076, 5.328, 7.84], [-6.148, -0.003, 7.848], [-4.611, -2.661, 7.852], [-3.083, -0.002, 7.879], [-7.685, 2.667, 7.882], [-4.61, 2.669, 7.889], [-1.527, 2.666, 7.893], [-3.081, 5.334, 9.711], [-6.145, -0.009, 9.723], [-4.606, -2.665, 9.726], [-3.094, -0.008, 9.793], [-7.676, 2.66, 9.803], [-1.508, 2.659, 9.806], [-4.604, 2.669, 9.81], [-1.543, 4.462, 10.36], [-1.546, -0.894, 10.353], [-6.136, 1.748, 10.386], [-4.627, 4.476, 10.412], [-4.634, -0.929, 10.431], [-3.055, 1.772, 10.428], [-6.086, -3.54, 10.482], [-1.55, 2.749, 12.312], [-2.96, 0.034, 12.376], [-4.577, 2.678, 12.333], [-1.65, 7.928, 12.366], [-3.13, 5.146, 12.756], [-5.867, 0.13, 12.764], [-4.741, -2.684, 12.965], [-6.212, 2.936, 14.702], [-1.326, 1.131, 14.817], [-2.646, -1.356, 14.907], [-6.818, -1.537, 14.902], [-3.491, 3.477, 15.095], [-4.473, 0.668, 15.15], [-4.692, -2.678, 16.26], [-1.594, 6.221, 16.064], [-6.3, -4.615, 17.529], [-5.628, -0.328, 17.619], [-3.778, 4.951, 17.59], [-5.078, 2.444, 17.418], [-2.826, -0.098, 17.542], [-1.743, 3.021, 17.505], [-4.723, -2.668, 19.007], [-1.66, 6.222, 18.922], [-6.188, 2.807, 20.247], [-2.586, -1.331, 20.284], [-6.954, -1.482, 20.272], [-4.742, 0.432, 20.231], [-1.27, 1.099, 20.156], [-3.574, 3.789, 20.198]]}}], "run_times": ["structure search with the learned potential PET-MAD (166 atoms): 1,151 s on 16 vCPUs (AMD EPYC).", "r²SCAN relaxation in our DFT code (166 atoms): 162 s on 16 vCPUs (AMD EPYC).", "r²SCAN single point in our DFT code (166 atoms): 1,201 s on 16 vCPUs (Intel Xeon)."]}